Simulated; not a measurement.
{"formula": "C14H12CdN4O5S2", "space_group": "C2/c", "property": "orbital make-up of the electronic states", "method": {"name": "r²SCAN+rVV10, with Löwdin's projections of the states", "program": "our DFT code", "known_error": "In our tests on 61 crystals, our DFT code and VASP agreed within 0.05 eV on a centre and 1 point on a share nine times in ten, but another choice of orbitals often changes a share by 10 to 60% of itself, and typically moves a centre by 0.1 eV, or by 0.3 for an early metal's d and 0.7 for a metal's p."}, "notes": ["Our DFT code projects the states on free atoms' orbitals, made orthogonal by Löwdin's method, and our own script averages over energy, so counts and shares are approximate.", "A shell's centre is the mean energy of the middle 80% of its filled states, over all its element's atoms, and its marks are the means around their 10% and 90% points. Its count includes its share of the bonds, so a formally empty shell has one too.", "In our tests against measurement (in arXiv:1505.05245 and arXiv:2007.11150), r²SCAN put the d states of Zn and Cd 1.6 to 3.2 eV too high.", "Energies are from the valence-band top, and states are counted down to −12 eV, or −17 for Cd 4d. A shell may have gaps between its marks, so its centre is a mean and needn't be a level. Weight in a distant band can pull a mark far out, and the centre too.", "The shares of the highest filled and the lowest empty state are means over any states that are degenerate with them. Those within 0.3 eV can differ, since a flatter band nearby can outweigh that state.", "The rest of the states lies in shells that aren't named, such as most elements' outer s, or in no orbital, as between the atoms. Most metals' empty p shells aren't projected on, so their neighbours' counts and shares take in part of that weight.", "The remaining notes are on the crystal's structure and ground state.", "The gap in r²SCAN+rVV10 is typically 20 to 30% too narrow, by our tests."], "caution": "Some of these results are doubtful; see the notes after them.", "structure": {"cell": {"a": 24.252, "b": 9.835, "c": 7.176, "beta": 91.37}, "sites": [["Cd", "4c", 0.25, 0.25, 0], ["C", "8f", 0.0497, 0.1304, 0.3923], ["C", "8f", 0.0718, 0.3723, 0.3329], ["C", "8f", 0.0859, 0.2355, 0.3157], ["C", "8f", 0.1071, 0.4697, 0.2646], ["C", "8f", 0.1346, 0.2017, 0.2268], ["C", "8f", 0.1549, 0.4276, 0.1796], ["C", "8f", 0.2175, 0.0767, 0.6116], ["O", "4e", 0, 0.6389, 0.25], ["O", "8f", 0.0078, 0.1601, 0.4788], ["O", "8f", 0.0642, 0.0041, 0.3611], ["N", "8f", 0.1681, 0.2962, 0.1593], ["N", "8f", 0.2396, 0.0226, 0.0619], ["H", "8f", 0.0031, 0.2997, 0.6449], ["H", "8f", 0.0338, 0.4023, 0.3974], ["H", "8f", 0.0372, 0.0573, 0.923], ["H", "8f", 0.0969, 0.4235, 0.7742], ["H", "8f", 0.1469, 0.0966, 0.2103], ["H", "8f", 0.1837, 0.5, 0.1229], ["S", "8f", 0.1866, 0.2141, 0.6813]], "relaxed_in": "r²SCAN+rVV10", "starting_structure": "a measured one from the Crystallography Open Database"}, "values": {"filled_shells": {"Cd 4d": {"electrons_per_atom": 10.0, "centre_eV": -6.8, "lower_mark_eV": -7.6, "upper_mark_eV": -5.2}, "C 2p": {"electrons_per_atom": 2.5, "centre_eV": -5.31, "lower_mark_eV": -9.6, "upper_mark_eV": -2.0}, "O 2p": {"electrons_per_atom": 4.6, "centre_eV": -4.76, "lower_mark_eV": -8.8, "upper_mark_eV": -2.0}, "N 2p": {"electrons_per_atom": 3.6, "centre_eV": -3.7, "lower_mark_eV": -7.5, "upper_mark_eV": -0.5}, "H 1s": {"electrons_per_atom": 0.6, "centre_eV": -6.6, "lower_mark_eV": -10.3, "upper_mark_eV": -3.7}, "S 3p": {"electrons_per_atom": 4.4, "centre_eV": -1.76, "lower_mark_eV": -5.8, "upper_mark_eV": -0.1}}, "shares_within_0.3_eV_of_the_valence_band_top_percent": {"S 3p": 65, "N 2p": 28, "C 2p": 3, "Cd 4d": 2, "the rest": 3}, "shares_within_0.3_eV_of_the_conduction_band_bottom_percent": {"C 2p": 76, "O 2p": 16, "N 2p": 3, "the rest": 4}, "shares_of_the_highest_filled_state_percent": {"S 3p": 66, "N 2p": 26, "C 2p": 3, "Cd 4d": 3, "the rest": 3}, "shares_of_the_lowest_empty_state_percent": {"C 2p": 78, "O 2p": 15, "N 2p": 2, "H 1s": 1, "the rest": 4}}, "ground_state": {"method": "r²SCAN+rVV10", "program": "our DFT code", "energy_above_hull_meV_per_atom": 228, "magnetic_order": "none"}, "notes_on_the_results": {"notes": ["What a shell has below the lowest energy that is counted, as in the 2s bands of N, O and F, is left out, so its count can be short. That limit may run through a band here, so the marks and centres of H 1s may depend on it.", "The remaining notes are on the crystal's structure and ground state.", "Its volume ends 6% smaller than in the measured structure from which it began. The calculation leaves out thermal and zero-point expansion."]}, "run_times": {"this_property": ["Our DFT code, r²SCAN+rVV10 single point with density of states (76 atoms, 36 k-points, 288-point k-mesh for the density of states): 3.0 min on 16 vCPUs (AMD EPYC)."]}}